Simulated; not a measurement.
{"formula": "SrPt4P6", "space_group": "C2/c", "property": "Seebeck coefficient against doping and temperature", "of": {"carriers": "holes"}, "method": {"name": "Boltzmann equation at a constant relaxation time, on r²SCAN's bands with spin–orbit coupling", "program": "The DFT code and BoltzTraP2 26.3.1", "known_error": "In our tests on 18 doped crystals with gaps under 1 eV in r²SCAN, it missed 76 measured coefficients by 24 μV/K in the median, and nine in ten by under 100. Our checks add no k-points between the lines that a note describes, so a value can occasionally be off by several times what they show, above all where many bands cross near an edge, as in a supercell."}, "notes": ["The undoped values hang on the gap, and the coefficient above all on the assumption that electrons and holes have the same relaxation time. At 300 K they hold only for a perfect crystal, since a real one's defects can outnumber so few carriers.", "Each mass is that of one parabolic band with as many holes and the same conductivity or Seebeck coefficient. Those are of the holes alone, and count the undoped crystal's own among them.", "The values without an axis are for grains of all orientations side by side. In so low a symmetry the axes are the conductivity's principal ones, which are found anew at each doping and temperature.", "While one sign of carrier conducts, the coefficient depends on how the relaxation time changes with energy, and not on its length. The second set of values has scattering in proportion to the density of states, which in doped crystals missed measurements by more, nearly always falling short, and sometimes had the wrong sign.", "The highest power factor is sought among the dopings of 10¹⁷ to 10²¹ per cm³ that give the coefficient the carriers' own sign, and leave the Fermi level within 0.5 eV of the gap.", "Doping only moves the Fermi level in the static crystal's bands, which is crude at 10²¹ per cm³. Phonon drag and polarons are left out, and whether the crystal can be so doped or so heated isn't calculated."], "caution": "Some of these results are doubtful; see the notes after them.", "values": {"net_doping_per_cm3": [1e+18, 1e+19, 1e+20, 1e+21], "seebeck_coefficient_microvolt_per_K": {"300 K": [569, 372, 186, 46], "600 K": [487, 455, 262, 92], "900 K": [-51, 306, 306, 128]}, "seebeck_coefficient_with_scattering_by_density_of_states_microvolt_per_K": {"300 K": [500, 304, 131, 26], "600 K": [73, 388, 207, 53], "900 K": [-296, -45, 242, 82]}, "seebeck_coefficient_by_axis_microvolt_per_K": {"best conducting": {"300 K": [552, 356, 171, 47], "600 K": [531, 438, 245, 92], "900 K": [-214, 364, 309, 125]}, "second": {"300 K": [586, 388, 197, 36], "600 K": [541, 464, 269, 80], "900 K": [57, 344, 292, 118]}, "third": {"300 K": [580, 384, 196, 60], "600 K": [322, 471, 282, 112], "900 K": [46, 171, 326, 150]}}, "conductivity_over_relaxation_time_1e18_per_ohm_m_s": {"300 K": [0.048, 0.48, 4.8, 35], "600 K": [0.052, 0.43, 4.2, 33], "900 K": [0.39, 0.5, 3.6, 30]}, "conductivity_over_relaxation_time_by_axis_1e18_per_ohm_m_s": {"best conducting": {"300 K": [0.069, 0.69, 6.5, 46], "600 K": [0.062, 0.53, 5.0, 41], "900 K": [0.45, 0.57, 4.3, 37]}, "second": {"300 K": [0.051, 0.52, 5.5, 37], "600 K": [0.059, 0.5, 5.0, 34], "900 K": [0.38, 0.54, 4.0, 30]}, "third": {"300 K": [0.025, 0.25, 2.6, 23], "600 K": [0.036, 0.25, 2.5, 23], "900 K": [0.34, 0.39, 2.3, 22]}}, "undoped_seebeck_coefficient_microvolt_per_K": {"300 K": -230, "600 K": -128, "900 K": -104}, "undoped_seebeck_coefficient_with_scattering_by_density_of_states_microvolt_per_K": {"300 K": -812, "600 K": -444, "900 K": -308}, "undoped_seebeck_coefficient_by_axis_microvolt_per_K": {"best conducting": {"300 K": -563, "600 K": -340, "900 K": -255}, "second": {"300 K": -81, "600 K": -1, "900 K": -1}, "third": {"300 K": 84, "600 K": 32, "900 K": -6}}, "undoped_conductivity_over_relaxation_time_1e18_per_ohm_m_s": {"300 K": 4.6e-05, "600 K": 0.035, "900 K": 0.4}, "undoped_conductivity_over_relaxation_time_by_axis_1e18_per_ohm_m_s": {"best conducting": {"300 K": 5.6e-05, "600 K": 0.042, "900 K": 0.48}, "second": {"300 K": 4.2e-05, "600 K": 0.033, "900 K": 0.38}, "third": {"300 K": 3.9e-05, "600 K": 0.029, "900 K": 0.34}}, "undoped_carriers_of_each_sign_per_cm3": {"300 K": 350000000000000.0, "600 K": 2.9e+17, "900 K": 3.8e+18}, "fermi_level_below_the_valence_band_top_eV": {"300 K": [-0.1, -0.04, 0.03, 0.18], "600 K": [-0.26, -0.14, -0.02, 0.17], "900 K": [-0.34, -0.26, -0.09, 0.14]}, "conductivity_mass_in_electron_masses": {"300 K": [0.58, 0.58, 0.58, 0.8], "600 K": [0.66, 0.66, 0.68, 0.86], "900 K": [0.78, 0.78, 0.79, 0.95]}, "seebeck_mass_in_electron_masses": {"300 K": [1.8, 1.8, 1.8, 1.5], "600 K": [1.7, 1.7, 1.7, 1.6], "900 K": [1.7, 1.7, 1.7, 1.6]}, "highest_power_factor_over_relaxation_time_1e10_W_per_m_K2_s": {"300 K": 18, "600 K": 36, "900 K": 52}, "doping_at_that_power_factor_per_cm3": {"300 K": 2e+20, "600 K": 3e+20, "900 K": 6e+20}, "seebeck_coefficient_at_that_power_factor_microvolt_per_K": {"300 K": 146, "600 K": 164, "900 K": 170}, "gap_of_these_bands_eV": 0.57}, "structure": {"cell": {"a": 8.299, "b": 8.016, "c": 11.497, "beta": 90.66}, "sites": [["Sr", "4e", 0, 0.0994, 0.25], ["Pt", "4a", 0, 0, 0], ["Pt", "4b", 0, 0.5, 0], ["Pt", "8f", 0.2148, 0.2076, 0.7502], ["P", "8f", 0.1094, 0.4794, 0.6947], ["P", "8f", 0.1376, 0.2461, 0.9488], ["P", "8f", 0.2493, 0.365, 0.447]], "relaxed_in": "r²SCAN", "starting_structure": "a calculated one from the Materials Project"}, "ground_state": {"method": "r²SCAN", "program": "dft", "energy_above_hull_meV_per_atom": 0, "magnetic_order": "none"}, "notes_on_the_results": {"notes": ["The undoped crystal's own electrons and holes change the coefficient by 10 μV/K or more up to 10¹⁸ per cm³ at 600 K and up to 10¹⁹ at 900 K, and the second set's often at heavier doping and lower temperature too. Those values, of which some even have their sign reversed, hang on the gap, and on giving electrons and holes the same relaxation time. r²SCAN usually makes a gap too narrow. HSE06 gives these bands a gap of 0.84 eV.", "The bands have a gap of 0.57 eV, against a gap of 0.53 eV without spin–orbit coupling.", "Within 0.3 eV of their top, the valence bands have maxima at a point near k = (0.81, 0, 0.14) (2 valleys), at a point near k = (0.4, 0.4, −0.06) (4 valleys, 0.03 eV lower), at the zone-boundary point k = (1, 0, 0) (one valley, 0.22 eV lower), at a point near k = (0.49, 0.49, −0.11) (4 valleys, 0.25 eV lower) and further off at other points. Here k is in the reciprocal axes of the conventional cell. Valleys with a barrier of under 15 meV between them count as one. Where two bands cross, the interpolation can make the crossing look like a valley.", "The sums count the calculated bands' states within 1.2 eV of the band edges, with BoltzTraP2's limit on the Fermi function's argument (fd._FD_XMAX) set to 60. For the second set, our script finds the mean squared velocity at each energy in bins of 0.005 meV, on up to eight randomly shifted k-meshes.", "BoltzTraP2 interpolated the bands from 2,124 k-points that symmetry leaves distinct, and misses further points near the edges by about 1 meV. The crystal's lattice planes lie up to 11.5 Å apart, so each k-point near a band edge was put on a line of 16 across the zone, at right angles to those planes. As a check, the sums were repeated with lines of half as many, and with a Fourier series that is smoother from one line to the next, each time with other random shifts. That changes the given tables of Seebeck coefficients and conductivities by 2% or less, with a coefficient's size taken as at least 86 μV/K and at most 500.", "The remaining notes are on the crystal's structure and ground state.", "At its size, the gap in r²SCAN is typically 20 to 40% too narrow, by our tests, and can be under half the real one."]}, "run_times": {"this_property": ["r²SCAN+SOC single point with band energies, 5 runs (22 atoms, 50 k-points): from 38 s (bands at 33 k-points) to 96 s (bands at 131 k-points) on 16 vCPUs (AMD EPYC), summing to 6.2 min.", "r²SCAN+SOC single point with band energies, 10 runs (22 atoms, 50 k-points): from 2.4 min (bands at 167 k-points) to 15 min (bands at 168 k-points) on 16 vCPUs (Intel Xeon), summing to 62 min.", "BoltzTraP2, band interpolation and Boltzmann transport, 3 runs (22 atoms, 12 bands): from 27 s (1,067 irreducible k-points) to 69 s (2,124 irreducible k-points) on 4 vCPUs (AMD EPYC), summing to 2.6 min.", "BoltzTraP2, band interpolation and search for valleys (22 atoms, 12 bands, 454 irreducible k-points): 3 s on 4 vCPUs (AMD EPYC).", "Together these used 18 vCPU-hours."]}}